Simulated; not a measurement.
{"material": "amorphous Si₃₁C₂₈H₂₆N₁₅ at 2.413 g/cm³", "family": "covalent amorphous films", "design": {"base": "C", "second": "H", "second_percent": 26, "third": "N", "third_percent": 15, "fourth": "Si", "fourth_percent": 31, "packing": 95}, "nominal_atomic_percent": {"C": 28.0, "H": 26.0, "N": 15.0, "Si": 31.0}, "method": "One cell of this glass, which learned potentials quenched from the melt and DFT then relaxed. One cell's values scatter about the glass's. Springs hindered gas molecules from forming while it was hot, and where there is Si they also hinder any O from bonding to C or H. The density is an input. So fast a quench leaves far more dangling bonds than a real film has, and the composition may really crystallise or unmix. VASP then calculated the cells in r²SCAN+rVV10 at one k-point, without spin. A cell counts as relaxed if no force is over 0.15 eV/Å. A learned potential proposes how the ions follow a strain or a field, and directions in which it slides are pinned. That can leave one cell's modulus a fifth too high. The moduli are Voigt's averages, an upper bound. Neighbours are counted within 0.4 Å of the sum of their covalent radii but not across four-membered rings, and their means are over the atoms other than hydrogen. The mean bond length averages each kind of bond's median, and leaves out bonds to hydrogen. The formation energy is from the elements' crystals and molecules, whose runs had their own cutoff and k-meshes, with no correction. The electrons' responses are plain r²SCAN's. The spectrum is of independent electrons on a finer mesh, with the empty bands raised by HSE06's shift. The index is at 633 nm, from ε∞ in a finite field, with that spectrum's dispersion. A defect's absorption can pull a cell's index below √ε∞.", "check_against_measurements": {"summary": "Against measurements on deposited films, at their measured densities, this method's mean error, and its root-mean-square error in a change, were: Young's modulus 15% high and 31% (9 cases, and 4 with no value); index 31% high and 76% (10 cases, and 7 with no value); dielectric constant κ 4% low and 23% (13 cases, and 1 with no value). Over amorphous materials of all sorts, they were 1% high and 2% for 50 bond lengths, and 1% high and 13% for 53 coordination numbers. The index did no better than predicting no change. No formation energy or thermal conductivity was compared.", "properties": {"Young's modulus": {"bar": "missed, with an error in a change of 31%, against a bar of 22% and 143% for predicting no change", "least_change_taken_as_resolved": "37%"}, "dielectric constant κ": {"bar": "missed, with an error in a change of 23%, against a bar of 15% and 40% for predicting no change", "least_change_taken_as_resolved": "27%"}, "mean bond length": {"bar": "missed, with an error in a change of 2.7% among films, against a bar of 2% and 22% for predicting no change", "least_change_taken_as_resolved": "4%"}, "mean coordination number": {"bar": "missed, with an error in a change of 13% (15% among films), against a bar of 10% and 69% for predicting no change", "least_change_taken_as_resolved": "17%"}}, "failed": {"refractive index": "an error in a change of 76%, against a bar of 3.5% and 18% for predicting no change"}}, "atoms_in_the_cell": {"C": 34, "H": 31, "N": 19, "Si": 38}, "density_g_per_cm3": 2.413, "youngs_modulus_gpa": 173.607, "mean_coordination": 3.747, "mean_bond_length_angstrom": 1.832, "formation_energy_ev_per_atom": -0.184, "pressure_gpa": -1.66, "bulk_modulus_gpa": 103.152, "shear_modulus_gpa": 71.18, "failures": [], "structure_from_the_learned_potential": {"cubic_cell_side_angstrom": 10.686, "positions_angstrom": {"C": [[3.302, 3.605, 10.2], [1.494, 3.365, 7.461], [5.025, 10.361, 9.74], [1.8, 2.784, 2.832], [10.315, 0.157, 1.212], [8.18, 3.209, 5.402], [6.323, 1.985, 3.052], [3.545, 1.944, 5.565], [7.94, 7.344, 7.351], [0.473, 7.833, 0.234], [1.056, 5.551, 9.366], [8.927, 6.579, 9.731], [7.273, 0.742, 5.898], [2.95, 9.925, 4.521], [7.175, 0.226, 8.338], [7.784, 0.226, 0.579], [6.949, 1.308, 7.279], [9.05, 8.128, 6.641], [9.344, 9.471, 6.778], [8.187, 7.702, 2.517], [4.786, 8.322, 2.026], [10.438, 5.053, 1.652], [9.591, 1.659, 8.354], [2.3, 10.379, 0.751], [0.661, 5.744, 2.777], [9.069, 0.66, 0.493], [9.49, 4.554, 7.33], [4.248, 9.669, 4.743], [2.822, 8.36, 9.103], [5.236, 2.725, 2.285], [7.416, 4.675, 2.839], [0.578, 2.647, 10.582], [3.93, 0.664, 8.916], [1.405, 1.636, 3.439]], "H": [[0.168, 8.028, 8.224], [4.162, 1.342, 6.232], [5.946, 1.725, 7.297], [1.521, 5.994, 2.173], [4.318, 2.705, 2.862], [7.229, 10.339, 5.864], [5.958, 1.069, 3.507], [5.452, 6.582, 9.454], [0.827, 0.206, 9.438], [1.225, 8.909, 2.623], [9.166, 7.516, 2.078], [4.242, 9.257, 1.939], [2.857, 0.03, 1.624], [5.681, 4.051, 4.71], [4.929, 10.424, 5.121], [3.109, 6.888, 6.933], [7.562, 10.072, 1.236], [2.698, 3.321, 3.115], [8.224, 8.674, 3.016], [0.204, 6.704, 3.02], [2.006, 8.658, 8.423], [5.559, 8.448, 2.778], [7.139, 1.682, 2.383], [10.666, 3.918, 4.894], [4.693, 8.696, 4.593], [7.481, 7.771, 1.69], [6.544, 1.122, 5.187], [3.872, 0.412, 7.855], [4.991, 2.257, 1.336], [4.191, 2.207, 4.726], [5.279, 8.155, 1.065]], "N": [[5.416, 5.75, 6.491], [9.107, 6.067, 4.724], [2.673, 7.08, 3.794], [4.658, 6.092, 9.002], [9.643, 0.377, 4.226], [5.308, 8.353, 7.306], [3.222, 4.83, 5.279], [3.167, 6.373, 0.71], [5.763, 4.931, 0.395], [1.002, 0.526, 6.169], [4.446, 3.47, 7.681], [0.382, 8.572, 4.847], [0.821, 6.1, 6.006], [6.294, 6.871, 4.625], [9.769, 2.664, 2.393], [4.636, 5.505, 2.972], [5.95, 2.387, 9.885], [8.374, 3.529, 0.14], [6.998, 4.562, 8.528]], "Si": [[8.903, 1.505, 5.334], [6.502, 0.754, 10.018], [0.213, 1.932, 6.984], [4.314, 2.501, 9.216], [3.954, 7.456, 7.971], [0.583, 5.043, 7.498], [1.836, 5.671, 4.575], [2.025, 7.03, 10.195], [5.394, 4.84, 7.865], [10.402, 6.071, 0.033], [7.712, 6.368, 3.713], [6.348, 7.196, 6.35], [4.904, 5.518, 4.789], [10.058, 8.288, 9.433], [6.027, 9.434, 8.502], [9.487, 2.241, 10.171], [7.725, 7.945, 9.201], [1.881, 8.553, 4.056], [8.394, 5.693, 8.198], [10.378, 1.122, 2.863], [3.131, 3.488, 6.49], [2.214, 0.877, 4.943], [8.846, 4.016, 1.815], [6.814, 3.851, 10.157], [3.305, 9.952, 9.976], [8.975, 10.522, 8.256], [4.09, 5.14, 10.531], [10.491, 10.104, 5.491], [0.537, 3.374, 1.612], [1.018, 0.855, 0.078], [0.756, 9.345, 1.183], [5.719, 4.525, 2.064], [10.187, 7.189, 5.51], [8.313, 2.844, 7.362], [3.746, 6.827, 2.355], [1.671, 3.73, 9.479], [7.015, 3.358, 4.101], [9.436, 4.523, 5.462]]}}, "structure_relaxed_by_dft": {"cubic_cell_side_angstrom": 10.686, "positions_angstrom": {"C": [[3.28, 3.582, 10.169], [1.477, 3.42, 7.436], [5.063, 10.279, 9.743], [1.808, 2.815, 2.822], [10.337, 0.191, 1.218], [8.099, 3.255, 5.478], [6.323, 1.962, 3.071], [3.539, 1.972, 5.538], [7.967, 7.328, 7.356], [0.388, 7.909, 0.147], [1.01, 5.583, 9.345], [8.613, 6.253, 9.893], [7.337, 0.732, 5.945], [2.94, 9.948, 4.519], [7.224, 0.178, 8.379], [7.793, 0.21, 0.628], [6.903, 1.259, 7.312], [9.065, 8.137, 6.663], [9.361, 9.494, 6.783], [8.172, 7.724, 2.502], [4.797, 8.325, 2.018], [10.427, 5.103, 1.613], [9.495, 1.812, 8.303], [2.308, 10.378, 0.753], [0.648, 5.779, 2.734], [9.074, 0.64, 0.505], [9.514, 4.611, 7.308], [4.225, 9.675, 4.809], [2.845, 8.324, 9.108], [5.22, 2.692, 2.301], [7.4, 4.67, 2.851], [0.569, 2.685, 10.574], [3.972, 0.585, 8.903], [1.415, 1.655, 3.41]], "H": [[0.228, 8.163, 8.24], [4.156, 1.374, 6.213], [5.839, 1.495, 7.307], [1.516, 6.04, 2.146], [4.303, 2.67, 2.884], [7.362, 10.326, 5.893], [5.973, 1.038, 3.532], [5.543, 6.488, 9.449], [0.901, 0.322, 9.424], [1.262, 8.919, 2.587], [9.171, 7.566, 2.086], [4.263, 9.27, 1.941], [2.852, 10.655, 1.66], [5.605, 3.98, 4.659], [4.896, 10.416, 5.24], [3.159, 6.805, 6.964], [7.563, 10.078, 1.316], [2.705, 3.36, 3.108], [8.176, 8.683, 3.038], [0.187, 6.73, 3.027], [2.06, 8.638, 8.396], [5.544, 8.42, 2.807], [7.149, 1.679, 2.4], [10.6, 3.951, 4.861], [4.674, 8.701, 4.64], [7.478, 7.799, 1.663], [6.629, 1.076, 5.194], [3.895, 0.333, 7.841], [4.978, 2.223, 1.347], [4.177, 2.25, 4.696], [5.319, 8.172, 1.066]], "N": [[5.483, 5.661, 6.457], [9.098, 6.102, 4.698], [2.678, 7.094, 3.754], [4.74, 6.029, 8.985], [9.627, 0.433, 4.246], [5.364, 8.284, 7.349], [3.233, 4.849, 5.262], [3.147, 6.364, 0.676], [5.745, 4.874, 0.378], [0.993, 0.571, 6.177], [4.423, 3.417, 7.668], [0.38, 8.603, 4.805], [0.832, 6.138, 5.974], [6.283, 6.858, 4.62], [9.771, 2.699, 2.407], [4.63, 5.499, 2.953], [5.935, 2.341, 9.912], [8.34, 3.455, 0.185], [7.028, 4.322, 8.419]], "Si": [[8.937, 1.588, 5.383], [6.507, 0.707, 10.041], [0.153, 2.036, 6.934], [4.309, 2.442, 9.21], [3.999, 7.425, 7.99], [0.58, 5.103, 7.489], [1.846, 5.695, 4.563], [1.959, 7.035, 10.166], [5.409, 4.747, 7.82], [10.253, 6.132, 10.647], [7.702, 6.377, 3.689], [6.385, 7.151, 6.371], [4.919, 5.507, 4.765], [10.136, 8.792, 9.323], [6.183, 9.294, 8.592], [9.469, 2.24, 10.165], [8.004, 7.872, 9.248], [1.888, 8.56, 4.033], [8.391, 5.635, 8.229], [10.367, 1.153, 2.863], [3.11, 3.5, 6.482], [2.2, 0.91, 4.94], [8.835, 4.042, 1.814], [6.819, 3.802, 10.168], [3.342, 9.901, 9.994], [9.046, 10.634, 8.254], [4.08, 5.116, 10.506], [10.492, 10.125, 5.488], [0.53, 3.417, 1.602], [1.067, 0.92, 0.094], [0.735, 9.359, 1.16], [5.71, 4.501, 2.057], [10.184, 7.218, 5.499], [8.06, 2.903, 7.441], [3.749, 6.821, 2.314], [1.641, 3.761, 9.444], [6.983, 3.361, 4.114], [9.394, 4.563, 5.485]]}}, "run_times": ["melt and quenches on learned NEPs in LAMMPS, and an anneal on PET-MAD-S 1.6, 6 runs (121 to 123 atoms): 6,033 to 8,144 s each on 4 vCPUs (AMD EPYC).", "r²SCAN+rVV10 relaxation in VASP, 6 runs (121 to 123 atoms): 543 to 1,271 s each on 16 vCPUs (AMD EPYC, Intel Xeon).", "r²SCAN response to a field in VASP, 4 runs (121 to 122 atoms): 993 to 2,095 s each on 16 vCPUs (AMD EPYC, Intel Xeon).", "r²SCAN+rVV10 force constants in VASP, 4 runs (121 to 122 atoms): 370 to 840 s each on 16 vCPUs (AMD EPYC, Intel Xeon).", "r²SCAN+rVV10 elastic constants in VASP, 6 runs (121 to 123 atoms): 774 to 1,353 s each on 16 vCPUs (AMD EPYC, Intel Xeon).", "HSE06 levels in VASP, 4 runs (121 to 122 atoms): 110 to 237 s each on 16 vCPUs (AMD EPYC).", "r²SCAN optical spectrum in VASP, 4 runs (121 to 122 atoms): 387 to 707 s each on 16 vCPUs (AMD EPYC, Intel Xeon)."]}